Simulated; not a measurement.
{"formula": "Cs2U2O7", "space_group": "C2/m", "property": "refractive index and optical absorption", "method": {"name": "r²SCAN with spin–orbit coupling, by independent particles, with the shift that would give HSE06's gap without the coupling, and without excitons, local fields or phonons", "program": "dft", "known_error": "In our tests it missed 15 measured gaps of compounds of Tl, Pb or Bi by 0.4 eV on average, mostly too low, and eight refractive indices were 4% too high."}, "notes": ["Each transition is smeared by 0.1 eV, which limits how well an onset is placed.", "The onsets share the error of HSE06's gap.", "The remaining notes are on the crystal's structure and ground state.", "Where empty 5f levels set the gap, that in r²SCAN can be far narrower than a hybrid functional's, and we haven't tested it against measurement.", "With spin–orbit coupling a gap in r²SCAN is usually too narrow, so it needn't be nearer the real one than the gap without."], "caution": "Some of these results are doubtful; see the notes after them.", "values": {"refractive_index_at_long_wavelengths": 1.88, "electronic_permittivity": 3.53, "refractive_index_at_589_nm": 1.93, "refractive_index_at_589_nm_by_polarisation": {"along b": 1.87, "perpendicular to the ab plane": 1.95, "along a": 1.97}, "birefringence_at_long_wavelengths": 0.097, "birefringence_at_589_nm": 0.099, "abbe_number": 21, "onset_of_direct_absorption_at_1_per_μm_eV": 3.06, "onset_above_band_gap_eV": 0.07, "onset_of_direct_absorption_at_10_per_μm_eV": 3.91, "direct_absorption_at_589_nm_per_μm": 0, "efficiency_of_an_ideal_solar_cell_0.5_μm_thick_by_direct_absorption_percent": 3.3}, "structure": {"cell": {"a": 14.574, "b": 4.338, "c": 7.552, "beta": 113.6}, "sites": [["Cs", "4i", 0.3977, 0, 0.5846], ["U", "4i", 0.1473, 0, 0.9917], ["O", "2a", 0, 0, 0], ["O", "4i", 0.089, 0, 0.7241], ["O", "4i", 0.1997, 0, 0.2591], ["O", "4i", 0.3094, 0, 0.0044]], "relaxed_in": "r²SCAN", "starting_structure": "a calculated one from the Materials Project"}, "ground_state": {"method": "r²SCAN", "program": "dft", "energy_above_hull_meV_per_atom": 7, "magnetic_order": "none"}, "notes_on_the_results": {"notes": ["Every transition is moved up by 1.59 eV, which without the coupling would make the least direct gap 3.52 eV, as in HSE06. The coupling narrows r²SCAN's least direct gap by 0.53 eV, to 1.40 eV, which the shift makes 2.99 eV. It narrows r²SCAN's band gap by 0.54 eV, and the same change turns the 3.52 eV in HSE06 into 2.98 eV.", "Some polarisation reaches 1 per μm at 2.99 eV, and at 4.34 eV all of them do, a spread of 1.36 eV. The first polarisation lies along a and the last perpendicular to the ab plane, 90° apart. In between, the strongest absorption falls back to 1.8 per μm, at 3.31 eV.", "Up to 10 eV, the mean ε₂, smoothed, has peaks of 1.0 at 4.0 eV, 1.6 at 4.8 eV, 1.9 at 6.5 eV and 2.7 at 8.9 eV.", "Sunlight (AM1.5G) offers 2.0 mA/cm² above the band gap of 2.98 eV, of which a film 500 nm thick on a mirror, with no reflection at its front, absorbs 1.4. With only the radiative loss of a perfect absorber with that gap, a film's efficiency would be 3.3%. That is as uncertain as the absorption near the edge.", "Without the coupling, by the same functional and shift, absorption would reach 1 per μm at 3.78 eV, which is 0.26 eV above its band gap of 3.52 eV; the spread between polarisations would be 0.98 eV; the index at 589 nm would be 1.93; the Abbe number would be 23.2; a film's efficiency would be 0.4%.", "With an empty 5f shell, the real absorption can begin far under HSE06's gap. UO₃'s begins about 1 eV under it (Wei et al., Chem. Sci. 16, 6744, 2025), and uranyl salts absorb from 2.5 eV (Skrodzki et al., Sci. Rep. 8, 11629, 2018), though our HSE06 gives UO₂F₂ a gap of 5.0 eV. The shift exceeds the unshifted direct gap with the coupling, so the strength of the absorption near the edge is uncertain. r²SCAN misplaces the f levels of uranium, so the transitions from or to them are unreliable.", "A uranyl group also absorbs light from about 2.5 eV (Skrodzki et al., 2018, Sci. Rep. 8, 11629), by an excitation within the group, which a band gap leaves out.", "The remaining notes are on the crystal's structure and ground state.", "The crystal lies 7 meV per atom above another structure of this formula, one built by analogy with a form of Ba₂U₂O₇, in space group Imma."]}, "run_times": {"this_property": ["r²SCAN single point (11 atoms, 48 k-points): 14 s on 4 vCPUs (AMD EPYC).", "HSE06 single point with band energies (11 atoms, 48 k-points, bands at 4 k-points): 63 s on 16 vCPUs (AMD EPYC).", "r²SCAN+SOC single point with band energies (11 atoms, 48 k-points, with a search for the band edges over many further k-points): 89 s on 16 vCPUs (AMD EPYC).", "r²SCAN+SOC single point with independent-particle optics (11 atoms, 80 k-points, 2,160-point k-mesh for the optics, 134 empty bands): 17 min on 32 vCPUs (AMD EPYC).", "r²SCAN single point with independent-particle optics (11 atoms, 80 k-points, 2,160-point k-mesh for the optics, 67 empty bands): 2.3 min on 16 vCPUs (AMD EPYC).", "r²SCAN single point with independent-particle optics (11 atoms, 80 k-points, 67 empty bands): 5.9 min on 4 vCPUs (AMD EPYC).", "Together these used 11 vCPU-hours."]}}